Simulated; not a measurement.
{"formula": "SeS", "space_group": "C2", "property": "Raman spectrum", "method": {"name": "harmonic modes at Γ, from force constants by displacements in r²SCAN+rVV10, and Born charges and Raman tensors by perturbation theory in r²SCAN, with Placzek's formula for a powder's areas at 532 nm and 300 K, off resonance", "program": "The DFT code, with our own scripts for the modes, their symmetries and their areas", "known_error": "In our tests on 40 insulators, half of 110 measured Raman lines were met within 1.4%, and nine in ten within 7%; the line of largest area was the one that is measured strongest in 8 of 10 crystals (whose spectra we took from memory), and no efficiency was set against a measured one."}, "notes": ["Strongest means of largest area. Widths aren't calculated, and a narrow line may stand taller.", "Only a few kinds of bond are examined in naming a mode's motion, so it may also stretch others.", "Polar modes are given at their transverse frequencies, with only the Raman area that is scattered within about 15 cm⁻¹ of those. Their longitudinal and oblique waves scatter at other frequencies, and are left out of the lines, the total and the shares.", "Stability away from Γ wasn't calculated.", "The remaining notes are on the crystal's structure and ground state.", "The gap in r²SCAN+rVV10 is typically 20 to 30% too narrow, by our tests."], "caution": "Some of these results are doubtful; see the notes after them.", "values": {"lines_allowed_by_symmetry": 9, "strongest_line_cm-1": 207, "strongest_line_percent_of_area": 57, "strongest_line_efficiency_1e-9_per_cm_per_sr": 17000, "total_efficiency_1e-9_per_cm_per_sr": 31000, "lines": [{"frequency_cm-1": 66, "symmetry": "B", "area_percent_of_strongest": "<1", "kinetic_energy_and_motion": "Se 57%, S 43%; turns Se₂S₂ groups"}, {"frequency_cm-1": 84, "symmetry": "A", "area_percent_of_strongest": 9, "kinetic_energy_and_motion": "Se 77%, S 23%; bends Se₂S₂ groups"}, {"frequency_cm-1": 148, "symmetry": "A", "area_percent_of_strongest": 13, "kinetic_energy_and_motion": "S 73%, Se 27%; bends Se₂S₂ groups"}, {"frequency_cm-1": 165, "symmetry": "B", "area_percent_of_strongest": 16, "kinetic_energy_and_motion": "S 53%, Se 47%; turns Se₂S₂ groups"}, {"frequency_cm-1": 207, "symmetry": "A", "area_percent_of_strongest": 100, "kinetic_energy_and_motion": "Se 93%; turns Se₂S₂ groups"}, {"frequency_cm-1": 216, "symmetry": "B", "area_percent_of_strongest": 5, "kinetic_energy_and_motion": "S 69%, Se 31%; bends Se₂S₂ groups"}, {"frequency_cm-1": 362, "symmetry": "A", "area_percent_of_strongest": 8, "kinetic_energy_and_motion": "S 97%; stretches S–S"}, {"frequency_cm-1": 381, "symmetry": "A", "area_percent_of_strongest": 23, "kinetic_energy_and_motion": "S 71%, Se 29%; stretches Se–S"}, {"frequency_cm-1": 419, "symmetry": "B", "area_percent_of_strongest": 2, "kinetic_energy_and_motion": "S 77%, Se 23%; stretches Se–S"}], "optical_modes_by_where_symmetry_allows_them": {"Raman and infrared": "5A + 4B"}, "mean_electronic_permittivity": 6.38}, "structure": {"cell": {"a": 8.059, "b": 5.379, "c": 5.013, "beta": 89.93}, "sites": [["Se", "4c", 0.1086, 0, 0.1683], ["S", "4c", 0.0966, 0.3586, 0.3541]], "relaxed_in": "r²SCAN+rVV10", "starting_structure": "a calculated one from the Alexandria database"}, "ground_state": {"method": "r²SCAN+rVV10", "program": "dft", "energy_above_hull_meV_per_atom": 56, "magnetic_order": "none"}, "notes_on_the_results": {"notes": ["In the vibration at 207 cm⁻¹, with the largest move of an atom taken as 0.1 Å, the first-order changes of length include +0.03 Å for S–S (2.13 Å long), −0.03 Å for Se–S (2.14 Å long) and +0.20 Å for Se–Se (2.43 Å long).", "With a least direct gap of only 1.78 eV in r²SCAN+rVV10, the Raman strengths are rough, and in our test a gap of 1.2 eV gave ZnO the wrong strongest line. They grow fast as a gap narrows, so any error in the gap shows in them, and a laser of 2.33 eV that is near the real gap, or above it, gives other strengths, by resonance.", "The remaining notes are on the crystal's structure and ground state.", "The crystal's relaxation moved far from the starting structure.", "Another structure of this formula, one built by analogy with a form of TeSe, in space group P1, lies 13 meV per atom below the crystal."]}, "run_times": {"this_property": ["r²SCAN+rVV10 finite-difference Γ-point phonons with their ground state (4 atoms, 144 k-points): 23 s on 16 vCPUs (AMD EPYC).", "r²SCAN DFPT permittivity and Born charges with their ground state (4 atoms, 144 k-points, further k-points of its own for the field's response): 14 s on 16 vCPUs (AMD EPYC).", "r²SCAN DFPT Raman tensors and χ⁽²⁾ with their ground state (4 atoms, 5×5×5 k-mesh, 8×8×8 k-mesh for the density and further k-points of its own for the field's response): 51 s on 16 vCPUs (AMD EPYC).", "Together these used 23 vCPU-minutes."]}}